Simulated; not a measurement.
{"material": "amorphous C₄₈N₂₃Si₂₁H₈ at 2.796 g/cm³", "family": "covalent amorphous films", "design": {"base": "C", "second": "H", "second_percent": 8, "third": "Si", "third_percent": 21, "fourth": "N", "fourth_percent": 23, "packing": 92}, "nominal_atomic_percent": {"C": 48.0, "H": 8.0, "N": 23.0, "Si": 21.0}, "method": "One cell of this glass, which learned potentials quenched from the melt and DFT then relaxed. One cell's values scatter about the glass's. Springs hindered gas molecules from forming while it was hot, and where there is Si they also hinder any O from bonding to C or H. The density is an input. So fast a quench leaves far more dangling bonds than a real film has, and the composition may really crystallise or unmix. VASP then calculated the cells in r²SCAN+rVV10 at one k-point, without spin. A cell counts as relaxed if no force is over 0.15 eV/Å. A learned potential proposes how the ions follow a strain or a field, and directions in which it slides are pinned. That can leave one cell's modulus a fifth too high. The moduli are Voigt's averages, an upper bound. Neighbours are counted within 0.4 Å of the sum of their covalent radii but not across four-membered rings, and their means are over the atoms other than hydrogen. The mean bond length averages each kind of bond's median, and leaves out bonds to hydrogen. The formation energy is from the elements' crystals and molecules, whose runs had their own cutoff and k-meshes, with no correction. The electrons' responses are plain r²SCAN's. The spectrum is of independent electrons on a finer mesh, with the empty bands raised by HSE06's shift. The index is at 633 nm, from ε∞ in a finite field, with that spectrum's dispersion. A defect's absorption can pull a cell's index below √ε∞.", "check_against_measurements": {"summary": "Against measurements on deposited films, at their measured densities, this method's mean error, and its root-mean-square error in a change, were: Young's modulus 15% high and 31% (9 cases, and 4 with no value); index 31% high and 76% (10 cases, and 7 with no value); dielectric constant κ 4% low and 23% (13 cases, and 1 with no value). Over amorphous materials of all sorts, they were 1% high and 2% for 50 bond lengths, and 1% high and 13% for 53 coordination numbers. The index did no better than predicting no change. No formation energy or thermal conductivity was compared.", "properties": {"Young's modulus": {"bar": "missed, with an error in a change of 31%, against a bar of 22% and 143% for predicting no change", "least_change_taken_as_resolved": "37%"}, "dielectric constant κ": {"bar": "missed, with an error in a change of 23%, against a bar of 15% and 40% for predicting no change", "least_change_taken_as_resolved": "27%"}, "mean bond length": {"bar": "missed, with an error in a change of 2.7% among films, against a bar of 2% and 22% for predicting no change", "least_change_taken_as_resolved": "4%"}, "mean coordination number": {"bar": "missed, with an error in a change of 13% (15% among films), against a bar of 10% and 69% for predicting no change", "least_change_taken_as_resolved": "17%"}}, "failed": {"refractive index": "an error in a change of 76%, against a bar of 3.5% and 18% for predicting no change"}}, "caution": "Some of these results are doubtful; see the notes after them.", "atoms_in_the_cell": {"C": 50, "H": 8, "N": 24, "Si": 22}, "density_g_per_cm3": 2.796, "youngs_modulus_gpa": 276.215, "mean_coordination": 3.333, "mean_bond_length_angstrom": 1.61, "formation_energy_ev_per_atom": -0.149, "pressure_gpa": 8.309, "bulk_modulus_gpa": 206.418, "shear_modulus_gpa": 108.152, "hse06_gap_between_levels_at_gamma_ev": 0.899, "failures": ["It gave no response to a field. Its ε∞ was very uneven or far too large, as a level in the gap can make it, and is left out."], "structure_from_the_learned_potential": {"cubic_cell_side_angstrom": 9.754, "positions_angstrom": {"C": [[3.926, 5.324, 7.353], [6.873, 2.75, 5.369], [0.656, 7.685, 9.4], [3.356, 3.083, 6.214], [6.442, 3.278, 8.163], [3.162, 6.978, 0.469], [4.899, 6.423, 7.294], [5.41, 3.275, 7.255], [2.583, 7.214, 7.927], [8.491, 6.407, 6.024], [4.123, 7.58, 8.027], [4.394, 2.704, 5.313], [5.732, 5.751, 1.197], [4.451, 5.142, 1.506], [1.974, 3.834, 1.625], [6.934, 4.896, 0.972], [1.94, 5.223, 1.722], [7.428, 7.081, 6.653], [6.19, 6.297, 6.794], [8.073, 6.963, 0.444], [7.939, 3.16, 6.168], [5.654, 6.917, 0.29], [6.852, 7.558, 9.748], [6.094, 3.279, 9.504], [3.393, 2.531, 3.132], [9.52, 3.715, 1.015], [0.94, 3.019, 1.219], [9.361, 7.705, 0.731], [4.529, 2.707, 3.964], [2.072, 2.638, 6.505], [4.271, 3.795, 1.218], [7.753, 3.28, 7.59], [8.459, 3.096, 0.24], [5.635, 2.818, 5.999], [0.194, 1.91, 4.366], [1.999, 7.317, 9.374], [0.364, 3.462, 8.096], [3.214, 3.28, 2.016], [2.693, 5.76, 7.667], [4.05, 3.814, 7.348], [0.484, 7.248, 1.878], [4.341, 7.262, 9.543], [0.699, 5.88, 1.697], [4.773, 3.027, 0.189], [8.112, 5.63, 0.82], [0.878, 3.373, 6.807], [9.378, 5.067, 1.208], [7.074, 3.398, 0.846], [8.782, 3.408, 8.512], [3.206, 6.031, 1.719]], "H": [[1.848, 5.122, 7.845], [2.698, 4.066, 4.138], [6.355, 5.277, 6.456], [1.2, 2.032, 3.948], [1.11, 3.489, 8.877], [9.282, 1.827, 3.502], [8.538, 2.024, 0.308], [3.556, 3.557, 8.283]], "N": [[0.102, 8.185, 8.222], [6.759, 2.475, 2.048], [0.981, 0.978, 8.661], [4.923, 7.154, 3.737], [0.133, 6.671, 6.034], [8.72, 0.17, 6.587], [2.132, 7.284, 4.493], [1.526, 9.459, 6.166], [6.821, 9.091, 4.793], [0.442, 0.268, 1.643], [9.669, 4.767, 4.244], [7.529, 9.466, 2.197], [3.689, 0.745, 7.997], [2.369, 9.494, 3.395], [2.67, 5.026, 4.458], [6.722, 4.776, 3.774], [4.982, 0.214, 2.944], [8.172, 0.263, 9.339], [9.526, 8.896, 4.082], [5.603, 0.44, 0.32], [4.162, 9.124, 5.541], [7.717, 6.922, 3.359], [6.171, 9.504, 7.496], [2.96, 0.901, 0.922]], "Si": [[6.647, 9.285, 9.116], [6.229, 0.782, 1.893], [9.357, 0.077, 8.176], [8.151, 5.566, 4.375], [1.093, 7.806, 6.93], [2.616, 8.859, 4.928], [5.243, 8.831, 4.23], [1.319, 1.284, 0.63], [7.323, 8.916, 6.414], [6.333, 3.121, 3.606], [0.035, 0.335, 5.262], [9.558, 3.375, 5.353], [7.937, 8.576, 3.605], [4.211, 1.284, 9.578], [0.937, 8.77, 2.772], [1.174, 5.827, 4.834], [4.533, 9.209, 7.239], [2.131, 1.057, 7.39], [3.395, 0.789, 2.583], [6.187, 6.217, 3.012], [8.765, 9.407, 1.052], [3.366, 6.386, 3.614]]}}, "structure_relaxed_by_dft": {"cubic_cell_side_angstrom": 9.754, "positions_angstrom": {"C": [[3.927, 5.359, 7.369], [6.868, 2.717, 5.402], [0.679, 7.689, 9.398], [3.33, 3.079, 6.195], [6.411, 3.283, 8.171], [3.176, 7.001, 0.499], [4.908, 6.447, 7.319], [5.374, 3.279, 7.258], [2.614, 7.244, 7.96], [8.498, 6.401, 6.068], [4.152, 7.606, 8.061], [4.388, 2.673, 5.302], [5.745, 5.736, 1.11], [4.493, 5.188, 1.538], [1.991, 3.783, 1.544], [6.945, 4.915, 0.986], [1.968, 5.185, 1.652], [7.444, 7.089, 6.683], [6.183, 6.32, 6.782], [8.109, 6.963, 0.415], [7.924, 3.161, 6.168], [5.687, 6.955, 0.317], [6.884, 7.583, 9.747], [6.068, 3.308, 9.508], [3.379, 2.478, 3.122], [9.516, 3.681, 1.017], [0.927, 2.971, 1.208], [9.41, 7.682, 0.718], [4.529, 2.697, 3.944], [2.059, 2.637, 6.469], [4.283, 3.836, 1.277], [7.732, 3.283, 7.606], [8.442, 3.095, 0.239], [5.608, 2.786, 6.019], [0.16, 1.909, 4.342], [2.022, 7.344, 9.383], [0.348, 3.506, 8.096], [3.212, 3.276, 2.014], [2.701, 5.797, 7.704], [4.011, 3.859, 7.331], [0.493, 7.209, 1.912], [4.354, 7.309, 9.589], [0.719, 5.835, 1.693], [4.76, 3.057, 0.231], [8.138, 5.634, 0.801], [0.881, 3.443, 6.82], [9.396, 5.039, 1.205], [7.072, 3.409, 0.864], [8.755, 3.426, 8.515], [3.211, 6.037, 1.739]], "H": [[1.851, 5.159, 7.881], [2.652, 4.052, 4.072], [6.329, 5.303, 6.411], [1.152, 2.02, 3.884], [1.083, 3.497, 8.89], [9.201, 1.825, 3.509], [8.493, 2.015, 0.281], [3.495, 3.579, 8.249]], "N": [[0.126, 8.195, 8.213], [6.765, 2.479, 2.057], [1.002, 0.982, 8.641], [4.913, 7.167, 3.726], [0.139, 6.674, 6.043], [8.738, 0.163, 6.574], [2.174, 7.252, 4.635], [1.532, 9.47, 6.162], [6.828, 9.098, 4.78], [0.451, 0.255, 1.649], [9.661, 4.772, 4.255], [7.535, 9.448, 2.185], [3.684, 0.75, 8.0], [2.39, 9.412, 3.387], [2.655, 5.0, 4.432], [6.697, 4.763, 3.816], [4.983, 0.209, 2.933], [8.203, 0.267, 9.335], [9.535, 8.877, 4.077], [5.626, 0.47, 0.312], [4.172, 9.136, 5.548], [7.686, 6.9, 3.364], [6.187, 9.53, 7.483], [2.959, 0.841, 0.91]], "Si": [[6.671, 9.315, 9.104], [6.244, 0.779, 1.897], [9.376, 0.077, 8.162], [8.141, 5.561, 4.402], [1.123, 7.806, 6.925], [2.623, 8.849, 4.946], [5.242, 8.839, 4.228], [1.322, 1.263, 0.622], [7.336, 8.92, 6.405], [6.321, 3.107, 3.624], [0.04, 0.336, 5.239], [9.56, 3.385, 5.344], [7.944, 8.554, 3.595], [4.205, 1.278, 9.587], [0.943, 8.729, 2.747], [1.177, 5.804, 4.873], [4.546, 9.229, 7.242], [2.128, 1.056, 7.35], [3.37, 0.762, 2.59], [6.154, 6.189, 3.037], [8.786, 9.381, 1.046], [3.344, 6.397, 3.631]]}}, "notes_on_the_results": {"known_limit": "A later test found that the cells of amorphous C₄₈N₂₃Si₂₁H₈ at 2.796 g/cm³ (a packing of 92) have partly unmixed. On average, C is 68% of the atoms in a cell's richer half and 24% in the other, where a random mix would give about 56% and 40%. The means over the cells may therefore depend on their size, and needn't be a uniform film's. "}, "run_times": ["melt and quenches on learned NEPs in LAMMPS, and an anneal on PET-MAD-S 1.6, 6 runs (104 to 109 atoms): 3,231 to 4,633 s each on 4 vCPUs (AMD EPYC, Intel Xeon).", "r²SCAN+rVV10 relaxation in VASP, 5 runs (104 to 109 atoms): 252 to 486 s each on 16 vCPUs (AMD EPYC).", "r²SCAN response to a field in VASP, 3 runs (104 to 109 atoms): 1,887 to 2,134 s each on 16 vCPUs (AMD EPYC).", "r²SCAN+rVV10 force constants in VASP, 3 runs (104 to 109 atoms): 341 to 446 s each on 16 vCPUs (AMD EPYC).", "r²SCAN+rVV10 elastic constants in VASP, 5 runs (104 to 109 atoms): 425 to 917 s each on 16 vCPUs (AMD EPYC, Intel Xeon).", "HSE06 levels in VASP, 3 runs (104 to 109 atoms): 82 to 109 s each on 16 vCPUs (AMD EPYC, Intel Xeon).", "r²SCAN optical spectrum in VASP, 3 runs (104 to 109 atoms): 266 to 399 s each on 16 vCPUs (AMD EPYC)."]}